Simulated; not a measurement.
{"formula": "LiZnP", "space_group": "F-43m", "property": "relaxed structure and ground state", "method": {"name": "PBE0", "program": "dft", "in_general": "The crystal is relaxed with density functional theory in a plane-wave PAW code, using PBE0, a hybrid functional with a quarter of exact exchange, with spin. DFT starts from a learned potential's guess (PET-MAD or PET-OMat) where that lies near the starting structure, and from the starting structure too where the guess goes far. A few collinear magnetic orders are tried wherever a moment survives, and the relaxation keeps the starting symmetry unless such an order lowers it. All this is at 0 K, for perfectly ordered crystals, without zero-point energy, spin–orbit coupling, a Hubbard U or long-range dispersion forces. Here r²SCAN relaxes each crystal first and searches its magnetic orders. PBE0 then relaxes it again on a coarser k-mesh, and its energy is corrected to the usual mesh by the change that r²SCAN shows between the two. In HSE06, where we tested it, that leaves an error of about 2 meV per atom in an insulator, and up to 20 in a metal. Where both functionals give a crystal no moments and a gap of over 0.15 eV, and r²SCAN shows that the coarser mesh displaces its structure, that is corrected in the same way."}, "structure": {"cell": {"a": 5.725}, "sites": [["Li", "4a", 0, 0, 0], ["Zn", "4b", 0.5, 0.5, 0.5], ["P", "4c", 0.25, 0.25, 0.25]], "relaxed_in": "PBE0", "starting_structure": "a measured one from the Crystallography Open Database", "before_relaxation": {"space_group": "F-43m", "cell": {"a": 5.779}, "sites": [["Li", "4a", 0, 0, 0], ["Zn", "4b", 0.5, 0.5, 0.5], ["P", "4c", 0.25, 0.25, 0.25]]}}, "values": {"volume_Å3_per_atom": 15.64, "density_g_per_cm3": 3.66, "formation_energy_eV_per_atom": -0.655, "band_gap_eV": 2.55, "least_direct_gap_eV": 3.16, "magnetic_order": "none"}, "measured": ["Measured at an unlisted temperature: a = 5.779 Å (Monatshefte für Chemie 80, 734, 1949; COD 1538772). The relaxed volume is 2.8% smaller."], "notes_on_the_results": {"notes": ["Relaxed LiZnP: space group F-43m, 3 atoms in the primitive cell, 15.64 Å³ per atom, 3.66 g/cm³", "Neighbours: Li has 4 P at 2.48 Å and 6 Zn at 2.86 Å [LiP₄ tetrahedron]. Zn has 4 P at 2.48 Å and 6 Li at 2.86 Å [ZnP₄ tetrahedron]. P has 4 Zn at 2.48 Å and 4 Li at 2.48 Å [PZn₄Li₄ cube].", "Formation energy: −0.655 eV per atom, from bcc Li (space group Im-3m), hcp Zn (space group P6_3/mmc) and black P (space group Cmce; measured enthalpies start from red P or else from white P, which lies higher).", "Magnetism: no moments.", "r²SCAN had relaxed the crystal to 15.48 Å³ per atom.", "Band gap (PBE0): 2.55 eV, indirect, from Γ to X. The least direct gap is 3.16 eV, at Γ. On this structure r²SCAN's gap is 1.60 eV, and its least direct gap is 2.10 eV."]}, "run_times": {"this_calculation": ["r²SCAN single point, 4 runs (3 atoms): from 3 s (9×9×9 k-mesh) to 4 s (6×6×6 k-mesh, spin-polarised) on 4 vCPUs (AMD EPYC), summing to 13 s.", "r²SCAN relaxation (3 atoms, 6×6×6 k-mesh, 4 steps): 3 s on 4 vCPUs (AMD EPYC).", "PBE0 relaxation (3 atoms, 5×5×5 k-mesh, 4 steps): 6 s on 16 vCPUs (AMD EPYC).", "r²SCAN single point with band energies, 2 runs (3 atoms, 6×6×6 k-mesh): 2 s (bands at 5 k-points) and 3 s (bands at 52 k-points) on 4 vCPUs (AMD EPYC).", "PBE0 single point (3 atoms, 6×6×6 k-mesh): 5 s on 16 vCPUs (AMD EPYC).", "Together these used 4.3 vCPU-minutes."]}}